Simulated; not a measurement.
{"formula": "RbHgI", "space_group": "P4/nmm", "property": "electric field gradients and quadrupole couplings", "method": {"name": "r²SCAN+rVV10", "program": "dft", "known_error": "These runs use's own PAW data, which differ from the ground state's."}, "notes": ["The gradients are for atoms at rest. Vzz is the tensor's principal value of largest size. A coupling is the size of eQVzz/h, for the isotope's tabulated quadrupole moment Q (Stone, IAEA, INDC(NDS)-0833, 2021).", "Spin–orbit coupling is left out, which can move the gradients at and beside Hg and I. In our tests it moved some heavy elements' by next to nothing, and Bi's in Bi₂Se₃ by over half.", "We haven't compared a gradient at Hg with measurement, so the known error doesn't cover it.", "The remaining notes are on the crystal's structure and ground state.", "The gap in r²SCAN+rVV10 is typically 20 to 30% too narrow, by our tests."], "values": {"sites": {"Rb": {"Vzz_1e21_V_per_m2": 2.98, "asymmetry": 0.0, "isotope": "87Rb", "quadrupole_coupling_size_MHz": 9.62, "highest_NQR_line_MHz": 4.81}, "Hg": {"Vzz_1e21_V_per_m2": 1.47, "asymmetry": 0.0, "Vzz_axis": "along c", "isotope": "201Hg", "quadrupole_coupling_size_MHz": 13.8, "highest_NQR_line_MHz": 6.88}, "I": {"Vzz_1e21_V_per_m2": 1.03, "asymmetry": 0.0, "isotope": "127I", "quadrupole_coupling_size_MHz": 17.2, "highest_NQR_line_MHz": 5.15}}}, "structure": {"origin_choice": 2, "cell": {"a": 5.05, "c": 9.562}, "sites": [["Rb", "2c", 0.25, 0.25, 0.3034], ["Hg", "2a", 0.75, 0.25, 0], ["I", "2c", 0.25, 0.25, 0.6832]], "relaxed_in": "r²SCAN+rVV10", "starting_structure": "a calculated one from the Alexandria database"}, "ground_state": {"method": "r²SCAN+rVV10", "program": "dft", "energy_above_hull_meV_per_atom": 102, "magnetic_order": "none"}, "run_times": {"this_property": ["r²SCAN+rVV10 single point with electric field gradients (6 atoms, 192 k-points): 20 s on 4 vCPUs (Intel Xeon)."]}}